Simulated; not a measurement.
{"series": "A dangling bond takes a halogen from a molecule (the etchant: HCl; the atom's end groups: none; the atom's bonds to the solid: 3)", "what_changes": "the surface and its site", "about": "These values are gathered from the members' own records, and the series may have further members that aren't given here. A pair of members is compared in the methods that have both. The methods disagree on it if two put it in opposite orders, each by more than any stated margin, and it's otherwise too close to tell if one is within that margin. Signs are counted likewise. A percentage is null where the mean size is within the margin. Agreement between methods doesn't show that they're right.", "quantities": [{"quantity": "the adsorption energy, in eV", "methods_and_checks": [{"for": ["Ge(110), with one H on each top Ge atom; site 1; (*Ge)(*GeH)₂Ge"], "about": "Plane-wave PAW DFT on slabs in the DFT code, with no zero-point terms. A learned potential proposed the structures, r²SCAN+rVV10 converged them, and any other method is a single point on those. For five abstractions of H from silanes and germane by H or Br atoms in the gas, whose measured activation energies are 0.03 to 0.22 eV, r²SCAN+rVV10 and HSE06-D3(BJ) gave no barrier, and CCSD(T) on r²SCAN+rVV10's paths was 67% too low, so all missed our mark. RPBE has no dispersion term, so can put a state that dispersion binds, as it does a large adsorbed molecule, far too high. The methods' agreement is therefore also counted without it."}, {"for": ["Si(111), with one F on each top Si atom; site 1; (*Si)₃Si"], "about": "Plane-wave PAW DFT on slabs in the DFT code, with no zero-point terms. A learned potential proposed the structures, r²SCAN+rVV10 converged them, and any other method is a single point on those. For five abstractions of H from silanes and germane by H or Br atoms in the gas, whose measured activation energies are 0.03 to 0.22 eV, r²SCAN+rVV10 and HSE06-D3(BJ) gave no barrier, and CCSD(T) on r²SCAN+rVV10's paths was 67% too low, so all missed our mark. RPBE has no dispersion term, so can put a state that dispersion binds, as it does a large adsorbed molecule, far too high. The methods' agreement is therefore also counted without it. A value “on a cluster” is a hybrid's on the slab, corrected to the named method on a cluster that is cut from it, and so isn't independent of that hybrid's."}], "members": [{"member": "Ge(110), with one H on each top Ge atom; site 1; (*Ge)(*GeH)₂Ge", "note": "Its own record lists a doubt.", "r²SCAN+rVV10": -0.22, "HSE06-D3(BJ)": -0.26, "rev-vdW-DF2": -0.22, "RPBE": 0.0}, {"member": "Si(111), with one F on each top Si atom; site 1; (*Si)₃Si", "note": "Its own record lists a doubt.", "r²SCAN+rVV10": -0.24, "CCSD(T) on a cluster": -0.22, "HSE06-D3(BJ)": -0.27, "rev-vdW-DF2": -0.24, "RPBE": 0.01, "ωB97M-V on a cluster": -0.25}], "agreement": {"margin": 0.03, "all methods but RPBE and CCSD(T) on a cluster and ωB97M-V on a cluster": {"on_each_member's_sign": {"agree": 2, "disagree": 0}, "on_each_pair's_order": {"agree": 0, "disagree": 0, "too_close_to_tell": 1}}, "all methods": {"on_each_member's_sign": {"agree": 0, "disagree": 0, "too_close_to_tell": 2}, "on_each_pair's_order": {"agree": 0, "disagree": 0, "too_close_to_tell": 1}}, "HSE06-D3(BJ) against r²SCAN+rVV10": {"on_each_member's_sign": {"agree": 2, "disagree": 0}, "on_each_pair's_order": {"agree": 0, "disagree": 0, "too_close_to_tell": 1}, "mean_difference": -0.035, "mean_absolute_difference_as_percent_of_the_mean_size": 15.2, "mean_absolute_difference_in_changes_between_members_as_percent_of_their_mean_size": null}, "rev-vdW-DF2 against r²SCAN+rVV10": {"on_each_member's_sign": {"agree": 2, "disagree": 0}, "on_each_pair's_order": {"agree": 0, "disagree": 0, "too_close_to_tell": 1}, "mean_difference": 0.0, "mean_absolute_difference_as_percent_of_the_mean_size": 0.0, "mean_absolute_difference_in_changes_between_members_as_percent_of_their_mean_size": null}, "RPBE against r²SCAN+rVV10": {"on_each_member's_sign": {"agree": 0, "disagree": 0, "too_close_to_tell": 2}, "on_each_pair's_order": {"agree": 0, "disagree": 0, "too_close_to_tell": 1}, "mean_difference": 0.235, "mean_absolute_difference_as_percent_of_the_mean_size": 102.2, "mean_absolute_difference_in_changes_between_members_as_percent_of_their_mean_size": null}}}, {"quantity": "the reaction energy, in eV", "methods_and_checks": [{"for": ["Ge(110), with one H on each top Ge atom; site 1; (*Ge)(*GeH)₂Ge"], "about": "Plane-wave PAW DFT on slabs in the DFT code, with no zero-point terms. A learned potential proposed the structures, r²SCAN+rVV10 converged them, and any other method is a single point on those. For five abstractions of H from silanes and germane by H or Br atoms in the gas, whose measured activation energies are 0.03 to 0.22 eV, r²SCAN+rVV10 and HSE06-D3(BJ) gave no barrier, and CCSD(T) on r²SCAN+rVV10's paths was 67% too low, so all missed our mark. RPBE has no dispersion term, so can put a state that dispersion binds, as it does a large adsorbed molecule, far too high. The methods' agreement is therefore also counted without it."}, {"for": ["Si(111), with one F on each top Si atom; site 1; (*Si)₃Si"], "about": "Plane-wave PAW DFT on slabs in the DFT code, with no zero-point terms. A learned potential proposed the structures, r²SCAN+rVV10 converged them, and any other method is a single point on those. For five abstractions of H from silanes and germane by H or Br atoms in the gas, whose measured activation energies are 0.03 to 0.22 eV, r²SCAN+rVV10 and HSE06-D3(BJ) gave no barrier, and CCSD(T) on r²SCAN+rVV10's paths was 67% too low, so all missed our mark. RPBE has no dispersion term, so can put a state that dispersion binds, as it does a large adsorbed molecule, far too high. The methods' agreement is therefore also counted without it. A value “on a cluster” is a hybrid's on the slab, corrected to the named method on a cluster that is cut from it, and so isn't independent of that hybrid's."}], "members": [{"member": "Ge(110), with one H on each top Ge atom; site 1; (*Ge)(*GeH)₂Ge", "note": "Its own record lists a doubt.", "r²SCAN+rVV10": 0.76, "HSE06-D3(BJ)": 0.67, "rev-vdW-DF2": 0.94, "RPBE": 1.13}, {"member": "Si(111), with one F on each top Si atom; site 1; (*Si)₃Si", "note": "Its own record lists a doubt.", "r²SCAN+rVV10": 0.38, "CCSD(T) on a cluster": 0.39, "HSE06-D3(BJ)": 0.35, "rev-vdW-DF2": 0.49, "RPBE": 0.68, "ωB97M-V on a cluster": 0.31}], "agreement": {"margin": 0.03, "all methods but RPBE and CCSD(T) on a cluster and ωB97M-V on a cluster": {"on_each_member's_sign": {"agree": 2, "disagree": 0}, "on_each_pair's_order": {"agree": 1, "disagree": 0}}, "all methods": {"on_each_member's_sign": {"agree": 2, "disagree": 0}, "on_each_pair's_order": {"agree": 1, "disagree": 0}}, "HSE06-D3(BJ) against r²SCAN+rVV10": {"on_each_member's_sign": {"agree": 2, "disagree": 0}, "on_each_pair's_order": {"agree": 1, "disagree": 0}, "mean_difference": -0.06, "mean_absolute_difference_as_percent_of_the_mean_size": 10.5, "mean_absolute_difference_in_changes_between_members_as_percent_of_their_mean_size": 15.8}, "rev-vdW-DF2 against r²SCAN+rVV10": {"on_each_member's_sign": {"agree": 2, "disagree": 0}, "on_each_pair's_order": {"agree": 1, "disagree": 0}, "mean_difference": 0.145, "mean_absolute_difference_as_percent_of_the_mean_size": 25.4, "mean_absolute_difference_in_changes_between_members_as_percent_of_their_mean_size": 18.4}, "RPBE against r²SCAN+rVV10": {"on_each_member's_sign": {"agree": 2, "disagree": 0}, "on_each_pair's_order": {"agree": 1, "disagree": 0}, "mean_difference": 0.335, "mean_absolute_difference_as_percent_of_the_mean_size": 58.8, "mean_absolute_difference_in_changes_between_members_as_percent_of_their_mean_size": 18.4}}}]}